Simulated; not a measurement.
{"formula": "Ag3NbI2F6", "space_group": "C2/m", "property": "effective masses", "method": {"name": "r²SCAN without spin–orbit coupling or phonons, as the bare bands' conductivity masses, averaged over each edge's carriers at 300 K", "program": "The DFT code and BoltzTraP2 26.3.1"}, "notes": ["A carrier's mass is the harmonic mean over directions.", "The distance to the next band is the least at one k-point, among the states within 0.1 eV of the edge.", "A density-of-states mass gives the effective density of states at 300 K, and can lie under the conductivity mass where a band isn't parabolic.", "Spin–orbit coupling on its heavy atoms can change the masses markedly.", "Values are capped at 50 mₑ. A heavier mass is only rough, and the interpolation's noise can make it far too light.", "Coordinates of k are in the reciprocal axes of the conventional cell.", "The remaining notes are on the crystal's structure and ground state.", "r²SCAN puts Cu's and Ag's filled d levels too high, so such a compound's gap is typically 1 to 2 eV too narrow, and can close."], "caution": "Some of these results are doubtful; see the notes after them.", "values": {"electron_mass_mₑ": 19, "electron_masses_by_direction_mₑ": {"at 4° from the normal to the ab plane": 9.3, "at 4° from a": 29, "along b": "over 50"}, "electron_density_of_states_mass_mₑ": 8.5, "effective_density_of_conduction_states_at_300_K_per_cm3": 6.2e+20, "conduction_bottom_at": "Γ", "distance_to_the_next_conduction_band_eV": 0.01, "hole_mass_mₑ": 1.1, "hole_masses_by_direction_mₑ": {"at 2° from the normal to the ab plane": 0.75, "along b": 1.0, "at 2° from a": 2.3}, "hole_density_of_states_mass_mₑ": 1.4, "effective_density_of_valence_states_at_300_K_per_cm3": 4.4e+19, "valence_top_at": "zone-boundary point k = (1, 0, −0.5)", "distance_to_the_next_valence_band_eV": 0.26}, "structure": {"cell": {"a": 14.215, "b": 7.367, "c": 4.847, "beta": 92.48}, "sites": [["Ag", "2a", 0, 0, 0], ["Ag", "4f", 0.25, 0.25, 0.5], ["Nb", "2d", 0, 0.5, 0.5], ["I", "4i", 0.1884, 0, 0.1261], ["F", "4i", 0.388, 0, 0.7033], ["F", "8j", 0.0544, 0.3149, 0.7315]], "relaxed_in": "r²SCAN", "starting_structure": "a calculated one from the Alexandria database"}, "ground_state": {"method": "r²SCAN", "program": "dft", "energy_above_hull_meV_per_atom": 3, "magnetic_order": "none"}, "notes_on_the_results": {"notes": ["Electrons, whose edge lies at Γ: 9.26 mₑ at 4° from the normal to the ab plane, 29.2 at 4° from a and 50 along b, with a harmonic mean of 18.5. Their density-of-states mass, with all bands and valleys, is 8.47 mₑ. At the edge's own wavevector, the next band lies 0.17 eV higher. Among the states within 0.1 eV of the edge, that vertical distance falls to about 0.01 eV.", "HSE06 puts the valence top at Γ, so the holes' masses may differ from these."], "on_the_method": {"known_error": "We have no test on bands as narrow as its electrons', whose masses depend strongly on the functional, and whose real carriers often hop as small polarons, while in our tests the holes' masses of nine semiconductors were 13% off HSE06's."}}, "run_times": {"this_property": ["r²SCAN single point with band energies, 5 runs (12 atoms, 36 k-points): from 8 s (bands at 66 k-points) to 35 s (bands at 320 k-points) on 16 vCPUs (Intel Xeon), summing to 1.9 min.", "BoltzTraP2, band interpolation and Boltzmann transport (12 atoms, 6 bands, 576 irreducible k-points): 5 s on 4 vCPUs (AMD EPYC).", "Together these used 32 vCPU-minutes."]}}